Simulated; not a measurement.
{"formula": "RbLi2YCl6", "space_group": "R-3", "property": "band gap", "method": {"name": "HSE06, without phonons or spin–orbit coupling, but for the values that name the coupling", "program": "dft"}, "notes": ["HSE06's band edges were sought on its k-mesh, at points where the ground state's bands lie at or near their edges, and where its own levels pointed to a narrower gap. So a place that symmetry doesn't fix is usually taken from those bands, and is only rough.", "Coordinates of k are in the reciprocal axes of the conventional cell."], "values": {"band_gap_eV": 6.69, "gap_type": "indirect", "valence_top_at": "Γ", "conduction_bottom_at": "zone-boundary point k = (0, 0.5, 1)", "least_direct_gap_eV": 6.85, "least_direct_gap_at": "near k = (0.64, −0.35, 0.15)", "band_gap_with_spin_orbit_eV": 6.64}, "structure": {"cell": {"a": 6.509, "c": 23.303}, "sites": [["Rb", "3a", 0, 0, 0], ["Li", "6c", 0, 0, 0.1709], ["Y", "3b", 0, 0, 0.5], ["Cl", "18f", -0.0011, 0.3387, 0.5615]], "relaxed_in": "r²SCAN+rVV10", "starting_structure": "a calculated one from the Alexandria database"}, "ground_state": {"method": "r²SCAN+rVV10", "program": "dft", "energy_above_hull_meV_per_atom": 34, "band_gap_eV": 5.77, "magnetic_order": "none"}, "notes_on_the_results": {"notes": ["The gap with spin–orbit coupling is HSE06's, less the 0.05 eV that the coupling takes from the gap in r²SCAN on this structure."], "on_the_method": {"known_error": "In our tests on 19 halides to which it gave over 6 eV, HSE06 was 2 eV narrower than the measured gap on average."}}, "run_times": {"this_property": ["HSE06 single point with band energies (10 atoms, 25 k-points, bands at 5 k-points): 17 s on 16 vCPUs (Intel Xeon).", "r²SCAN single point, 2 runs (10 atoms): 6 s (36 k-points) and 17 s (196 k-points) on 4 vCPUs (Intel Xeon).", "r²SCAN single point with band energies, 3 runs (10 atoms, 36 k-points): from 10 s (bands at 15 k-points) to 15 s (bands at 51 k-points) on 4 vCPUs (Intel Xeon), summing to 38 s.", "r²SCAN+SOC single point with band energies (10 atoms, 36 k-points, with a search for the band edges over many further k-points): 7 s on 16 vCPUs (Intel Xeon).", "Together these used 10 vCPU-minutes.", "Of these, the runs added for a study of the band edges with spin–orbit coupling (methods run: r²SCAN, r²SCAN+SOC) used 5.9 vCPU-minutes.", "A calculation may also rest on runs that weren't added for it."]}}